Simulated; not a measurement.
{"formula": "RbCe(SO4)2·H2O", "space_group": "P2_1/c", "property": "magnetic ground state among collinear orders", "method": {"name": "r²SCAN+U (U = 1 eV on Ce)", "program": "dft", "known_error": "On oxides and halides of Ce and uranium we have tested it on only two measured magnets, which are too few to give its error."}, "notes": ["The moments are spins alone, and a site's is that within a sphere whose radius is about 0.4 of its atom's shortest bond.", "This is the lowest state found from 14 collinear starts.", "The electrons with a U may settle in several states, and this is the lowest that a search found in this cell. The moment on Ce is the spin alone, without the orbital moment, which opposes the spin and is usually larger.", "In our tests on UO₂, CeO₂ and CeF₃, the gap in r²SCAN+U was about 1 to 3 eV too narrow (against the measured gaps in Chen and Kaltsoyannis, J. Phys. Chem. C 126, 11426, 2022; Lukens et al., Chemical Science, 2023; and Itoh et al., Journal of Luminescence, 2009)."], "caution": "Some of these results are doubtful; see the notes after them.", "values": {"magnetic_order": "ferromagnetic", "kind_of_order_is_decided_in_this_method": false, "net_moment_μB_per_formula_unit": 1.0, "magnetisation_T": 0.057, "site_moments_μB": {"Ce": 0.95}}, "structure": {"cell": {"a": 10.279, "b": 8.631, "c": 10.451, "beta": 118.59}, "sites": [["Rb", "4e", 0.2154, 0.1853, 0.189], ["Ce", "4e", 0.2658, 0.6595, 0.0343], ["H", "4e", 0.2761, 0.5178, 0.4232], ["H", "4e", 0.4023, 0.4951, 0.5825], ["S", "4e", 0.0516, 0.6318, 0.1769], ["S", "4e", 0.4792, 0.6862, 0.8905], ["O", "4e", 0.0546, 0.7447, 0.0709], ["O", "4e", 0.0692, 0.7112, 0.3089], ["O", "4e", 0.0918, 0.0496, 0.3897], ["O", "4e", 0.1779, 0.5239, 0.2141], ["O", "4e", 0.3051, 0.5415, 0.5248], ["O", "4e", 0.3317, 0.6107, 0.8305], ["O", "4e", 0.4084, 0.0795, 0.6086], ["O", "4e", 0.4684, 0.68, 0.2963], ["O", "4e", 0.4807, 0.2389, 0.4609]], "relaxed_in": "r²SCAN+U (U = 1 eV on Ce)", "starting_structure": "a measured one from the Crystallography Open Database"}, "ground_state": {"method": "r²SCAN+U", "program": "dft", "energy_above_hull_meV_per_atom": 0}, "notes_on_the_results": {"notes": ["The lowest orders that were compared lie within 1 meV per magnetic atom of each other, so in this method the crystal would order only below about 10 K, if at all, unless other pairs of spins couple more strongly.", "The magnetic order is undecided, since the lowest states are too close to rank with confidence. One of them has opposed spins and no net moment, and the values are for another."]}}